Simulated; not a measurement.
{"formula": "Ca2RhPt3Si4", "space_group": "P-4m2", "property": "Bader charges", "method": {"name": "r²SCAN, with Bader's analysis of the density", "program": "our DFT code", "known_error": "In our tests on over 100 crystals, our DFT code's and VASP's mean charges of an element differed by 0.01 e in the median, and by about 0.3 e at most, in perchlorates, where our DFT code's match a calculation with all the electrons."}, "notes": ["Sites are numbered by element in the order of the structure's list, and are given only where an element's atoms differ by 0.05 e or more.", "A Bader charge is not an oxidation state: in a salt it's usually smaller, and in an alloy it also counts how the atoms share the space.", "Our own script averages the atoms' charges, and gives any maximum of the density on a bond between two like atoms of a non-metal or metalloid to those atoms.", "Electrons between the atoms, as in an electride, count as an atom's unless the density has a maximum there.", "The values leave out spin–orbit coupling."], "structure": {"cell": {"a": 4.1, "c": 10.134}, "sites": [["Ca", "2g", 0, 0.5, 0.2533], ["Rh", "1a", 0, 0, 0], ["Pt", "1b", 0.5, 0.5, 0], ["Pt", "2g", 0, 0.5, 0.6297], ["Si", "1c", 0.5, 0.5, 0.5], ["Si", "1d", 0, 0, 0.5], ["Si", "2g", 0, 0.5, 0.8687]], "relaxed_in": "r²SCAN", "starting_structure": "a calculated one from the Alexandria database"}, "values": {"mean_charges_e": {"Ca": 1.42, "Rh": -0.77, "Pt": -1.86, "Si": 0.88}, "charges_of_unlike_sites_e": {"Pt1": -1.4, "Pt2": -2.09, "Si1": 1.02, "Si2": 1.02, "Si3": 0.73}, "mean_basin_volumes_Å3": {"Ca": 12.6, "Rh": 19.5, "Pt": 25.2, "Si": 12.5}}, "ground_state": {"method": "r²SCAN", "program": "our DFT code", "energy_above_hull_meV_per_atom": 0, "magnetic_order": "none"}, "run_times": {"this_property": ["Our DFT code, r²SCAN single point with Bader charges (10 atoms, 576 k-points): 45 s on 4 vCPUs (AMD EPYC)."]}}